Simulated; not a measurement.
{"formula": "Ba2As6O11", "space_group": "P1", "property": "electric field gradients and quadrupole couplings", "method": {"name": "r²SCAN", "program": "dft", "known_error": "In our tests on 74 crystals, 83 quadrupole couplings of various elements lay typically 10% from the measured ones, and within 25% four times in five, though small ones can be far off."}, "notes": ["The gradients are for atoms at rest. Vzz is the tensor's principal value of largest size. A coupling is the size of eQVzz/h, for the isotope's tabulated quadrupole moment Q (Stone, IAEA, INDC(NDS)-0833, 2021). A site's number counts its element's sites in the structure's order.", "The remaining notes are on the crystal's structure and ground state.", "The gap in r²SCAN is typically 20 to 30% too narrow, by our tests."], "caution": "Some of these results are doubtful; see the notes after them.", "structure": {"cell": {"a": 5.278, "b": 7.129, "c": 9.105, "alpha": 71.04, "beta": 86.42, "gamma": 82.83}, "sites": [["Ba", "1a", 0, 0, 0], ["Ba", "1a", 0.4692, 0.6168, 0.8624], ["As", "1a", 0.0404, 0.897, 0.5439], ["As", "1a", 0.4887, 0.7026, 0.3467], ["As", "1a", 0.499, 0.1804, 0.2658], ["As", "1a", 0.507, 0.166, 0.7059], ["As", "1a", 0.969, 0.4379, 0.1805], ["As", "1a", 0.9818, 0.4286, 0.6164], ["O", "1a", 0.1142, 0.9579, 0.7], ["O", "1a", 0.2365, 0.71, 0.2395], ["O", "1a", 0.2379, 0.2655, 0.1332], ["O", "1a", 0.2361, 0.3325, 0.7545], ["O", "1a", 0.3532, 0.7672, 0.5164], ["O", "1a", 0.5249, 0.9853, 0.881], ["O", "1a", 0.597, 0.9484, 0.2354], ["O", "1a", 0.7231, 0.3052, 0.1222], ["O", "1a", 0.7378, 0.3207, 0.753], ["O", "1a", 0.9052, 0.6612, 0.6535], ["O", "1a", 0.964, 0.62, 0.0066]], "relaxed_in": "r²SCAN", "starting_structure": "a calculated one from the Alexandria database"}, "values": {"sites": {"Ba1": {"Vzz_1e21_V_per_m2": 3.35, "asymmetry": 0.93, "isotope": "137Ba", "quadrupole_coupling_size_MHz": 19.1, "highest_NQR_line_MHz": 10.8}, "Ba2": {"Vzz_1e21_V_per_m2": 8.07, "asymmetry": 0.53, "isotope": "137Ba", "quadrupole_coupling_size_MHz": 46.1, "highest_NQR_line_MHz": 24.1}, "As1": {"Vzz_1e21_V_per_m2": -31.4, "asymmetry": 0.42, "Vzz_axis": "at 37° to its shortest bond (to O)", "isotope": "75As", "quadrupole_coupling_size_MHz": 236, "highest_NQR_line_MHz": 122}, "As2": {"Vzz_1e21_V_per_m2": -33.0, "asymmetry": 0.39, "Vzz_axis": "at 36° to its shortest bond (to O)", "isotope": "75As", "quadrupole_coupling_size_MHz": 248, "highest_NQR_line_MHz": 127}, "As3": {"Vzz_1e21_V_per_m2": -26.7, "asymmetry": 0.05, "Vzz_axis": "at 56° to its shortest bond (to O)", "isotope": "75As", "quadrupole_coupling_size_MHz": 201, "highest_NQR_line_MHz": 101}, "As4": {"Vzz_1e21_V_per_m2": -35.2, "asymmetry": 0.35, "Vzz_axis": "at 30° to its shortest bond (to O)", "isotope": "75As", "quadrupole_coupling_size_MHz": 265, "highest_NQR_line_MHz": 135}, "As5": {"Vzz_1e21_V_per_m2": -36.1, "asymmetry": 0.26, "Vzz_axis": "at 27° to its shortest bond (to O)", "isotope": "75As", "quadrupole_coupling_size_MHz": 272, "highest_NQR_line_MHz": 137}, "As6": {"Vzz_1e21_V_per_m2": -26.6, "asymmetry": 0.05, "Vzz_axis": "at 56° to its shortest bond (to O)", "isotope": "75As", "quadrupole_coupling_size_MHz": 200, "highest_NQR_line_MHz": 100}, "O1": {"Vzz_1e21_V_per_m2": 9.22, "asymmetry": 0.28, "isotope": "17O", "quadrupole_coupling_size_MHz": 5.71, "highest_NQR_line_MHz": 1.69}, "O2": {"Vzz_1e21_V_per_m2": 8.9, "asymmetry": 0.15, "isotope": "17O", "quadrupole_coupling_size_MHz": 5.51, "highest_NQR_line_MHz": 1.65}, "O3": {"Vzz_1e21_V_per_m2": 9.32, "asymmetry": 0.76, "isotope": "17O", "quadrupole_coupling_size_MHz": 5.77, "highest_NQR_line_MHz": 1.59}, "O4": {"Vzz_1e21_V_per_m2": 9.64, "asymmetry": 0.86, "isotope": "17O", "quadrupole_coupling_size_MHz": 5.96, "highest_NQR_line_MHz": 1.61}, "O5": {"Vzz_1e21_V_per_m2": 11.3, "asymmetry": 0.47, "isotope": "17O", "quadrupole_coupling_size_MHz": 6.99, "highest_NQR_line_MHz": 2.01}, "O6": {"Vzz_1e21_V_per_m2": 9.9, "asymmetry": 0.15, "isotope": "17O", "quadrupole_coupling_size_MHz": 6.13, "highest_NQR_line_MHz": 1.83}, "O7": {"Vzz_1e21_V_per_m2": 11.7, "asymmetry": 0.64, "isotope": "17O", "quadrupole_coupling_size_MHz": 7.27, "highest_NQR_line_MHz": 2.04}, "O8": {"Vzz_1e21_V_per_m2": 9.34, "asymmetry": 0.73, "isotope": "17O", "quadrupole_coupling_size_MHz": 5.78, "highest_NQR_line_MHz": 1.6}, "O9": {"Vzz_1e21_V_per_m2": 10.1, "asymmetry": 0.72, "isotope": "17O", "quadrupole_coupling_size_MHz": 6.23, "highest_NQR_line_MHz": 1.72}, "O10": {"Vzz_1e21_V_per_m2": 11.5, "asymmetry": 0.7, "isotope": "17O", "quadrupole_coupling_size_MHz": 7.13, "highest_NQR_line_MHz": 1.98}, "O11": {"Vzz_1e21_V_per_m2": 9.43, "asymmetry": 0.34, "isotope": "17O", "quadrupole_coupling_size_MHz": 5.84, "highest_NQR_line_MHz": 1.71}}}, "ground_state": {"method": "r²SCAN", "program": "dft", "energy_above_hull_meV_per_atom": 0, "magnetic_order": "none"}, "notes_on_the_results": {"notes": ["By Löwdin's projections, As2's p orbital along the axis of Vzz holds 0.99 electrons, and the two across it 0.62 each on average; As4's p orbital along the axis of Vzz holds 0.97 electrons, and the two across it 0.61 each on average; As5's p orbital along the axis of Vzz holds 0.95 electrons, and the two across it 0.61 each on average. These counts move charge from anions to cations, so they compare only between sites with like neighbours, and to about 0.03 electron. In our tests such counts followed large changes of a gradient, but not always those of about 10%.", "Where the asymmetry is near 1, Vzz's sign and axis say little."]}, "run_times": {"this_property": ["r²SCAN single point with electric field gradients (19 atoms, 140 k-points): 21 s on 16 vCPUs (AMD EPYC).", "r²SCAN single point (19 atoms, 140 k-points): 32 s on 16 vCPUs (AMD EPYC).", "Together these used 14 vCPU-minutes."]}}